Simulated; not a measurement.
{"formula": "Cu2ZnSiS4", "space_group": "Pmn2_1", "property": "barrier to an ion's migration", "of": {"ion": "Cu", "charge": 1, "mechanism": "interstitial", "path": "the easiest that leads in all three directions"}, "method": {"name": "r²SCAN in a supercell, on paths from nudged elastic bands in the learned potential PET-MAD", "program": "The DFT code, with UPET 0.3.1 and ASE 3.30 for the paths", "known_error": "For insulators' own interstitials we have compared only four barriers with measurements, and plain r²SCAN was 0.2 to 0.4 eV too low for F in three fluorites, and 0.06 for Ag in AgBr."}, "notes": ["The barrier is the least energy, above the lowest form of one isolated interstitial, at which the hops that were found join into one network in three directions. The energy to make the interstitial, its binding to other defects, and zero-point motion are left out.", "The supercell has 64 atoms and repeats every 11.5 Å, with the crystal's lattice held. The interstitial is made by adding Cu⁺, against a uniform background charge, so no polaron goes with it.", "The potential's own values, the hops' lengths and the size corrections come from structures that the learned potential PET-MAD relaxed and DFT didn't. The potential was trained on r²SCAN, and has no notion of charge.", "Each energy has its own size correction, for the strain between the defect and its periodic copies, which the potential finds in a cell of 256 atoms.", "The limiting hop is that of DFT's path, and needn't be the one that sets the potential's own barrier.", "Fixed settings of the search for hops, unless a run says otherwise: BFGS relaxes the defect's forms to 0.015 eV/Å or for 150 steps, whichever comes first. A band starts with 5 to 9 images between its ends, and has springs of 1 eV/Å² and the improved tangent. FIRE moves it to 0.3 eV/Å or for 25 steps, and then, with its top image climbing and looser limits for the others, to 0.04 eV/Å or for 80 steps. A band that passes a resting place is split there. A top image that hasn't settled is then moved on its own, by BFGS. A hop is given up if its ends relax to other places, if over 0.12 eV/Å is left on its top image, or if an atom jumps over 2.2 Å between images. In a larger cell BFGS relaxes each form and saddle to 0.01 eV/Å or for 110 steps, with a saddle kept from moving along its band. Any band still running 120 minutes into the search is stopped, and so is any relaxation at 180 minutes.", "Fixed settings of DFT's correction of a hop: it takes up to 10 quasi-Newton steps, which start from the potential's force constants and move no atom over 0.2 Å. They end once the next is predicted to change the energy by under 0.02 eV, or 0.06 after the last that is allowed, and that change is added. A saddle whose first forces reach 0.15 eV/Å (rms) is also tested by a step off it, if any step is left.", "The remaining notes are on the crystal's structure and ground state.", "r²SCAN puts Cu's and Ag's filled d levels too high, so such a compound's gap is typically 0.6 to 1.1 eV too narrow, and can close."], "caution": "Some of these results are doubtful; see the notes after them.", "values": {"barrier_in_all_three_directions_eV": 0.27, "hops_calculated_in_DFT": [{"between": "form D and form C", "length_Å": 1.52, "saddle_above_the_lowest_form_eV": 0.09}, {"between": "form A and form C", "length_Å": 2.61, "saddle_above_the_lowest_form_eV": 0.11}, {"between": "form D and form B", "atoms_move_by_Å": [1.68, 1.56], "saddle_above_the_lowest_form_eV": 0.14}, {"between": "form B and form C", "atoms_move_by_Å": [1.68, 1.62], "saddle_above_the_lowest_form_eV": 0.14}, {"between": "form A and form B", "atoms_move_by_Å": [2.27, 1.07], "saddle_above_the_lowest_form_eV": 0.22}, {"between": "form A and form C", "atoms_move_by_Å": [2.47, 2.29], "saddle_above_the_lowest_form_eV": 0.23}, {"between": "form A and form C", "atoms_move_by_Å": [2.75, 1.85], "saddle_above_the_lowest_form_eV": 0.27}, {"between": "form A and form A", "atoms_move_by_Å": [2.75, 2.47], "saddle_above_the_lowest_form_eV": 0.28}, {"between": "form A and form D", "atoms_move_by_Å": [2.75, 2.6], "saddle_above_the_lowest_form_eV": 0.29}, {"between": "form A and form B", "atoms_move_by_Å": [2.75, 2.61, 1.07], "saddle_above_the_lowest_form_eV": 0.29}, {"between": "form A and form C", "atoms_move_by_Å": [2.75, 2.29], "saddle_above_the_lowest_form_eV": 0.29}], "energy_above_the_lowest_form_eV": {"form D": 0.0, "form A": 0.0, "form B": 0.04, "form C": 0.08}, "neighbours_of_the_ion_that_moves_farthest": {"at_the_limiting_saddle": "3 S at 2.19 to 2.38 Å and 1 Zn at 2.50 Å", "nearest_other_atom_there": "Cu at 2.39 Å", "nearest_S_there_had_they_not_moved": "2.05 to 2.41 Å"}, "size_correction_in_the_barrier_eV": -0.02, "by_the_learned_potential_alone": {"barrier_in_all_three_directions_eV": 0.25, "energies_along_the_limiting_hop_without_size_correction_eV": [0.0, 0.19, 0.28, 0.26, 0.2, 0.11, 0.06], "limiting_hop_bows_by_Å": 0.6}}, "structure": {"cell": {"a": 7.311, "b": 6.411, "c": 6.116}, "sites": [["Cu", "4b", 0.248, 0.1718, 0], ["Zn", "2a", 0, 0.3482, 0.4907], ["Si", "2a", 0, 0.6703, 0.9897], ["S", "2a", 0, 0.3554, 0.8739], ["S", "2a", 0, 0.6803, 0.3405], ["S", "4b", 0.2371, 0.8341, 0.8712]], "relaxed_in": "r²SCAN", "starting_structure": "a measured one from the Crystallography Open Database"}, "ground_state": {"method": "r²SCAN", "program": "dft", "energy_above_hull_meV_per_atom": 0, "magnetic_order": "none"}, "notes_on_the_results": {"notes": ["As the potential relaxes it, without DFT, the interstitial can rest in several forms. Form A is at (0.24, 0.49, 0.30), with 3 S at 2.22 to 2.29 Å and 2 Zn at 2.51 to 2.94 Å. Form B, which is 0.01 eV higher, is a pair of Cu atoms 2.41 Å apart, in place of one on a site of Cu. Form C, which is 0.05 eV higher, is at (0.19, 0.12, 0.71), with 3 S at 2.22 to 2.36 Å and 1 Zn at 2.60 Å. Form D, which is 0.08 eV higher, is at (0.00, 0.02, 0.73), with 3 S at 2.35 to 2.39 Å and 1 Zn at 2.70 Å.", "For the lowest interstitial, 2 of the other forms and 4 of the other saddles, DFT's energy is that of a structure which the potential relaxed and DFT didn't, since DFT's forces on it were already small.", "On the potential's interstitial and saddle, r²SCAN found forces of 0.06 eV/Å (rms). Relaxing the saddle in r²SCAN moved atoms by up to 0.14 Å. That took 1 step for the saddle.", "The easiest path, which crosses the crystal in the ac plane, takes 0.14 eV, by a calculation that rests partly on structures which only the potential relaxed.", "In the supercell the potential has 0.17 eV for the saddle that limits its own easiest path, and on the same structures, with no atom moved, a second potential, PET-OMat, has 0.16 eV.", "The search follows a limited number of forms and hops, and can miss a lower path. Of 40 candidate hops, 21 were followed to a saddle, and 7 of those proved to be several hops in a row."]}, "run_times": {"this_property": ["The learned potential PET-MAD, relaxations and nudged elastic bands for an interstitial's hops (65 atoms, at least 21 paths, minima and saddles relaxed again with 257 atoms): 25 min on 16 vCPUs (AMD EPYC).", "The learned potential PET-MAD, finite-difference Hessian to precondition DFT's steps, 15 runs (65 atoms): 39 to 52 s each on 4 vCPUs (Intel Xeon), summing to 12 min.", "r²SCAN single point, 23 runs (65 atoms, 1 k-point, charged cell): 31 to 89 s each on 4 vCPUs (AMD EPYC), summing to 28 min.", "Together these used 9.4 vCPU-hours."]}}